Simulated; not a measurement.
{"material": "Sn(100) on Nb₂O₅(100) (B-type pentoxide structure)", "family": "metal films on oxides and halides", "design": {"metal": "Sn(100)", "substrate": "Nb2O5(100)"}, "interface": "Sn(100) on Nb₂O₅(100) (B-type pentoxide structure)", "metal_structure": "β-tin", "model": "A clean film on a clean face, at 0 K. It is strained to a common cell with at least six of its atoms to a layer, and never to a smaller one or a multiple of that, even where the two lattices match, so it usually meets the face at many different sites. The work of adhesion is the work to part them, or twice the metal's surface energy if that is less. The contact angle follows from it by the Young–Dupré equation.", "method": "r²SCAN+rVV10 with PAW at 450 eV, in the DFT code. The learned potential PET-MAD searched for the face's reconstruction and the film's placing, and DFT relaxed the lowest that it found, with the ceramic's lower half held and the film's outer layers rigid. There is no dipole correction. Each material's crystal and surface energy, and an insulator's band edges, were calculated once beforehand, and aren't among this design's timed runs.", "check_against_measurements": {"summary": "The work of adhesion was compared with published wetting, mostly read at second hand (Harding 1970, Ogino 1973, Li 1992, Gladkikh 2015, and others). Nearly all is of liquid drops, whose works were divided by 0.78, the median ratio of the liquids' measured tensions to the calculated surface energies. On 46 pairs, changes were 0.73 J/m² off, against 0.84 for predicting none, but changes of substrate alone were no better than predicting none, and Fe, Co and Ni on silica came out about 1 J/m² too low. So the least change is supported only for a change of metal. A single contact angle, fitted to all pairs, does better, at 0.60. Pairs that reacted in the laboratory were left out, though some are allowed here, such as Ti on MgO. The angle was not scored, and the height and the barrier are unchecked. Three pairs that were found later, on Y₂O₃ and BaTiO₃, were missed by 0.4 to 0.6 J/m², and leave those figures nearly as they are. Only 16 of the listed crystals were compared, so the rest are unchecked, as are films of Sb, Bi and compounds.", "properties": {"work of adhesion": {"bar": "missed, with an error in a change of 0.73 J/m² where at most 0.45 was allowed, and 73% of signs right where 80% were needed", "least_change_taken_as_resolved": "0.8 J/m²"}}, "failed": {"a work of adhesion's change between two substrates": "an error in a change of 0.68 J/m², against a bar of 0.45 and 0.60 for predicting no change"}}, "warnings": ["A barrier below about 1 eV may be no barrier at all, since r²SCAN's Fermi level stops near its own conduction edge, which lies up to 0.8 eV below HSE06's.", "There is no Hubbard U, and no spin unless the metal is a magnet, so electrons that pass to the oxide's cations are poorly described."], "caution": "Some of these results are doubtful; see the notes after them.", "work_of_adhesion_J_per_m2": 0.49, "work_to_part_J_per_m2": 0.49, "work_to_part_before_sides_relax_J_per_m2": 0.73, "work_to_part_by_PET_MAD_J_per_m2": 0.3, "given_back_as_sides_relax_J_per_m2": {"film": 0.04, "ceramic": 0.2}, "contact_angle_degrees": 100, "metal_surface_energy_J_per_m2": 0.59, "ceramic_surface_energy_mean_of_both_faces_J_per_m2": 1.17, "first_layer_above_highest_ceramic_atom_angstrom": 2.34, "first_layer_to_nearest_ceramic_atom": {"Sn–O": {"least_angstrom": 2.26, "mean_angstrom": 2.88, "film_atoms": 6, "film_atoms_near_the_least": 2, "near_means_within_angstrom": 0.35}, "Sn–Nb": {"least_angstrom": 3.66, "mean_angstrom": 3.72, "film_atoms": 6, "film_atoms_near_the_least": 6, "near_means_within_angstrom": 0.35}}, "in_the_top_angstrom_of_a_cell_of_the_bare_face": "4 O and 2 Nb", "area_angstrom2": 54.0, "film_principal_strains": [0.0287, -0.0543], "angle_as_laid_between_film_shortest_in_plane_bond_and_face_shortest_repeat_degrees": 73.7, "k_mesh": [5, 3, 1], "electron_barrier_with_HSE06_edges_eV": 0.35, "ceramic_HSE06_gap_on_its_mesh_eV": 4.18, "barrier_range_over_the_middle_atoms_eV": 0.12, "barrier_definition": "The bulk's HSE06 conduction edge, lined up on the electrostatic potential at the slab's middle atoms, less the slab's r²SCAN+rVV10 Fermi level. The range is the span of those atoms' line-ups. That span is between single sites of a thin, relaxed slab, and isn't the mean's error. In 173 test designs the innermost atoms alone moved the mean by at most about 0.25 eV.", "bulk_HSE06_and_r2SCAN_edges_seconds_on_16_CPUs": 34, "crystals": ["Nb₂O₅ is indexed in C2/c, with a = 12.775 Å, b = 4.868 Å, c = 5.549 Å, β = 105.1°, as DFT relaxed it. It started from the Crystallography Open Database's entry 1528678, which PET-MAD relaxed first."], "structure_relaxed_by_PET_MAD": {"cell_angstrom": [[0.0, 5.549, 0.0], [-9.736, 0.0, 0.0], [0.0, 0.0, 34.02]], "elements": ["O", "O", "O", "O", "Nb", "Nb", "Nb", "Nb", "O", "O", "O", "O", "O", "O", "O", "O", "O", "O", "O", "O", "Nb", "Nb", "Nb", "Nb", "O", "O", "O", "O", "O", "O", "O", "O", "Nb", "Nb", "Nb", "Nb", "O", "O", "O", "O", "O", "O", "O", "O", "O", "O", "O", "O", "Nb", "Nb", "Nb", "Nb", "O", "O", "O", "O", "Sn", "Sn", "Sn", "Sn", "Sn", "Sn", "Sn", "Sn", "Sn", "Sn", "Sn", "Sn", "Sn", "Sn", "Sn", "Sn", "Sn", "Sn", "Sn", "Sn", "Sn", "Sn", "Sn", "Sn"], "positions_angstrom": [[-0.161, 3.456, 5.5], [-5.029, 3.456, 5.5], [-4.705, 0.683, 5.501], [-9.573, 0.683, 5.501], [-3.788, 4.612, 6.29], [-8.656, 4.612, 6.29], [-1.082, 1.837, 6.291], [-5.95, 1.837, 6.291], [-2.546, 3.198, 6.31], [-7.414, 3.198, 6.31], [-2.32, 0.423, 6.31], [-7.188, 0.423, 6.31], [-0.503, 1.952, 8.089], [-5.371, 1.952, 8.089], [-4.365, 4.726, 8.088], [-9.233, 4.726, 8.088], [-2.711, 1.088, 9.42], [-7.579, 1.088, 9.42], [-2.157, 3.862, 9.42], [-7.025, 3.862, 9.42], [-1.182, 2.398, 9.815], [-6.05, 2.398, 9.815], [-3.686, 5.172, 9.814], [-8.554, 5.172, 9.814], [-0.35, 0.518, 10.628], [-5.218, 0.518, 10.628], [-4.518, 3.292, 10.628], [-9.386, 3.292, 10.628], [-2.091, 2.228, 11.753], [-6.957, 2.229, 11.751], [-2.78, 5.008, 11.75], [-7.644, 5.004, 11.754], [-1.232, 0.336, 12.504], [-6.098, 0.338, 12.493], [-3.639, 3.114, 12.492], [-8.507, 3.111, 12.503], [-0.268, 4.431, 12.942], [-5.151, 4.429, 12.958], [-4.583, 1.655, 12.955], [-9.47, 1.658, 12.944], [-2.924, 3.578, 14.288], [-7.837, 3.501, 14.331], [-1.9, 0.729, 14.332], [-6.807, 0.804, 14.29], [-4.67, 5.288, 15.987], [-9.741, 4.898, 16.079], [0.022, 2.118, 16.093], [-5.047, 2.51, 15.974], [-3.555, 3.631, 16.01], [-8.393, 3.598, 16.079], [-1.337, 0.826, 16.08], [-6.171, 0.855, 16.012], [-2.553, 2.154, 16.783], [-7.331, 2.126, 17.109], [-2.379, 4.914, 17.107], [-7.161, 4.913, 16.777], [-5.703, 4.873, 19.628], [-8.948, 4.886, 19.644], [-12.179, 4.878, 19.301], [-7.216, 2.11, 19.302], [-10.443, 2.109, 19.644], [-13.684, 2.095, 19.642], [-4.213, 2.116, 22.589], [-7.435, 2.093, 22.693], [-10.688, 2.087, 22.57], [-5.433, 4.889, 22.573], [-8.691, 4.861, 22.571], [-11.942, 4.866, 22.694], [-6.031, 4.872, 25.586], [-9.276, 4.872, 25.586], [-12.522, 4.872, 25.586], [-6.842, 2.098, 25.586], [-10.088, 2.098, 25.586], [-13.333, 2.098, 25.586], [-4.408, 2.098, 28.52], [-7.654, 2.098, 28.52], [-10.899, 2.098, 28.52], [-5.22, 4.872, 28.52], [-8.465, 4.872, 28.52], [-11.711, 4.872, 28.52]]}, "structure_relaxed_by_DFT": {"cell_angstrom": [[0.0, 5.549, 0.0], [-9.736, 0.0, 0.0], [0.0, 0.0, 34.02]], "elements": ["O", "O", "O", "O", "Nb", "Nb", "Nb", "Nb", "O", "O", "O", "O", "O", "O", "O", "O", "O", "O", "O", "O", "Nb", "Nb", "Nb", "Nb", "O", "O", "O", "O", "O", "O", "O", "O", "Nb", "Nb", "Nb", "Nb", "O", "O", "O", "O", "O", "O", "O", "O", "O", "O", "O", "O", "Nb", "Nb", "Nb", "Nb", "O", "O", "O", "O", "Sn", "Sn", "Sn", "Sn", "Sn", "Sn", "Sn", "Sn", "Sn", "Sn", "Sn", "Sn", "Sn", "Sn", "Sn", "Sn", "Sn", "Sn", "Sn", "Sn", "Sn", "Sn", "Sn", "Sn"], "positions_angstrom": [[-0.161, 3.456, 5.5], [-5.029, 3.456, 5.5], [-4.705, 0.683, 5.501], [-9.573, 0.683, 5.501], [-3.788, 4.612, 6.29], [-8.656, 4.612, 6.29], [-1.082, 1.837, 6.291], [-5.95, 1.837, 6.291], [-2.546, 3.198, 6.31], [-7.414, 3.198, 6.31], [-2.32, 0.423, 6.31], [-7.188, 0.423, 6.31], [-0.503, 1.952, 8.089], [-5.371, 1.952, 8.089], [-4.365, 4.726, 8.088], [-9.233, 4.726, 8.088], [-2.711, 1.088, 9.42], [-7.579, 1.088, 9.42], [-2.157, 3.862, 9.42], [-7.025, 3.862, 9.42], [-1.182, 2.398, 9.815], [-6.05, 2.398, 9.815], [-3.686, 5.172, 9.814], [-8.554, 5.172, 9.814], [-0.35, 0.518, 10.628], [-5.218, 0.518, 10.628], [-4.518, 3.292, 10.628], [-9.386, 3.292, 10.628], [-2.091, 2.238, 11.727], [-6.958, 2.241, 11.72], [-2.778, 5.016, 11.721], [-7.645, 5.013, 11.727], [-1.243, 0.372, 12.528], [-6.112, 0.377, 12.514], [-3.624, 3.151, 12.515], [-8.493, 3.147, 12.528], [-0.253, 4.458, 12.934], [-5.135, 4.46, 12.939], [-4.6, 1.685, 12.94], [-9.482, 1.684, 12.934], [-2.908, 3.579, 14.274], [-7.802, 3.498, 14.314], [-1.926, 0.723, 14.316], [-6.821, 0.805, 14.277], [-4.69, 5.294, 15.963], [-9.759, 4.873, 16.033], [0.041, 2.097, 16.035], [-5.029, 2.518, 15.964], [-3.552, 3.672, 16.014], [-8.39, 3.612, 16.077], [-1.333, 0.839, 16.078], [-6.172, 0.896, 16.015], [-2.534, 2.174, 16.744], [-7.33, 2.156, 17.089], [-2.386, 4.931, 17.088], [-7.184, 4.946, 16.743], [-5.832, 4.863, 19.459], [-9.059, 4.861, 19.493], [-12.304, 4.87, 19.338], [-7.118, 2.1, 19.338], [-10.358, 2.085, 19.489], [-13.584, 2.086, 19.463], [-4.223, 2.108, 22.387], [-7.472, 2.09, 22.475], [-10.708, 2.088, 22.395], [-5.439, 4.882, 22.382], [-8.688, 4.861, 22.398], [-11.924, 4.866, 22.475], [-6.044, 4.87, 25.388], [-9.29, 4.87, 25.388], [-12.535, 4.87, 25.388], [-6.856, 2.096, 25.388], [-10.101, 2.096, 25.388], [-13.347, 2.096, 25.388], [-4.422, 2.096, 28.322], [-7.667, 2.096, 28.322], [-10.913, 2.096, 28.322], [-5.233, 4.87, 28.322], [-8.478, 4.87, 28.322], [-11.724, 4.87, 28.322]]}, "notes_on_the_results": {"warnings": ["The ceramic's top, from which the height is taken, is at its highest O, and 0.24 Å above the bare face's. Of the atoms in its outer 1 Å, 2 of 8 O have risen by 0.24 Å and 2 of 8 O have sunk by 0.10 to 0.11 Å. The rest have kept their heights within 0.1 Å."]}, "run_times": ["search of a film's placings with PET-MAD (80 atoms): 92 s on 16 vCPUs (AMD EPYC).", "r²SCAN+rVV10 relaxation of a slab, 5 runs (24 to 80 atoms): 43 to 711 s each on 16 vCPUs (AMD EPYC, Intel Xeon).", "r²SCAN+rVV10 levels of a slab (80 atoms): 182 s on 16 vCPUs (Intel Xeon)."]}